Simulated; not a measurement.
{"formula": "CuMnTe3", "space_group": "P-1", "property": "orbital make-up of the electronic states", "method": {"name": "r²SCAN, with Löwdin's projections of the states", "program": "our DFT code", "known_error": "In our tests on 61 crystals, our DFT code and VASP agreed within 0.05 eV on a centre and 1 point on a share nine times in ten, but another choice of orbitals often changes a share by 10 to 60% of itself, and typically moves a centre by 0.1 eV, or by 0.3 for an early metal's d and 0.7 for a metal's p."}, "notes": ["Our DFT code projects the states on free atoms' orbitals, made orthogonal by Löwdin's method, and our own script averages over energy, so counts and shares are approximate.", "A shell's centre is the mean energy of the middle 80% of its filled states, over all its element's atoms, and its marks are the means around their 10% and 90% points. Its count includes its share of the bonds, so a formally empty shell has one too.", "Energies are from the Fermi level, and states are counted down to −12 eV, or −17 for Te 5s and Te 5p. A shell may have gaps between its marks, so its centre is a mean and needn't be a level. Weight in a distant band can pull a mark far out, and the centre too.", "Densities of states are of both spins, and are converged to about 5%, except beside narrow peaks and in dips. Those at the Fermi level are averaged over about 0.1 eV, so beside a steep edge they take in its tail.", "The rest of the states lies in shells that aren't named, such as most elements' outer s, or in no orbital, as between the atoms. Most metals' empty p shells aren't projected on, so their neighbours' counts and shares take in part of that weight.", "These states are calculated without spin–orbit coupling, which would split Te 5p.", "The remaining notes are on the crystal's structure and ground state.", "r²SCAN can give a metal moments that are too large, or that the real one lacks, and can choose the wrong order."], "structure": {"cell": {"a": 6.75, "b": 6.888, "c": 6.89, "alpha": 63, "beta": 89.13, "gamma": 64.06}, "sites": [["Cu", "2i", 0.0951, 0.2694, 0.4145], ["Mn", "2i", 0.3296, 0.8245, 0.0109], ["Te", "2i", 0.0686, 0.9882, 0.267], ["Te", "2i", 0.2698, 0.2909, 0.7599], ["Te", "2i", 0.4147, 0.3509, 0.2451]], "relaxed_in": "r²SCAN", "starting_structure": "a calculated one from the Alexandria database"}, "values": {"filled_shells": {"Cu 3d": {"electrons_per_atom": 9.7, "centre_eV": -2.85, "lower_mark_eV": -3.9, "upper_mark_eV": -1.7}, "Mn 3d": {"electrons_per_atom": 5.5, "centre_eV": -3.3, "lower_mark_eV": -4.5, "upper_mark_eV": -1.4}, "Te 5s": {"electrons_per_atom": 1.9, "centre_eV": -11.36, "lower_mark_eV": -12.4, "upper_mark_eV": -7.8}, "Te 5p": {"electrons_per_atom": 4.5, "centre_eV": -2.95, "lower_mark_eV": -5.3, "upper_mark_eV": -0.6}}, "states_at_the_fermi_level_per_eV_per_atom": 0.55, "mean_states_per_eV_per_atom_in_ranges_from_the_fermi_level": {"−1.5 to 0 eV": 0.64, "−0.3 to 0 eV": 0.59, "0 to 0.3 eV": 0.48, "0 to 1.5 eV": 0.49}, "shares_at_the_fermi_level_percent": {"Te 5p": 71, "Mn 3d": 13, "Cu 3d": 10, "Te 5s": 2, "the rest": 5}, "states_at_the_fermi_level_per_eV_per_atom_of_its_element": {"Cu 3d": 0.26, "Mn 3d": 0.35, "Te 5s": 0.018, "Te 5p": 0.65}}, "ground_state": {"method": "r²SCAN", "program": "our DFT code", "energy_above_hull_meV_per_atom": 104, "magnetic_order": "ferromagnetic"}, "notes_on_the_results": {"notes": ["Within 1.5 eV of the Fermi level the density of states, per eV and atom and averaged over about 0.1 eV, is highest (0.93) at +1.45 eV. Within 1.5 eV of the Fermi level it is lowest (0.35) at +1.00 eV.", "The remaining notes are on the crystal's structure and ground state.", "The crystal's relaxation began in space group R-3 with 10 atoms in the primitive cell, and didn't keep that symmetry."]}, "run_times": {"this_property": ["Our DFT code, r²SCAN single point with density of states (20 atoms, 144 k-points, 660-point k-mesh for the density of states, spin-polarised): 18 min on 16 vCPUs (Intel Xeon)."]}}